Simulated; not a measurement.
{"formula": "NH4Li2Be2F7", "space_group": "Pnma", "property": "band gap under pressure", "method": {"name": "r²SCAN, from cells of slightly less and more volume with the shape and atoms relaxed, at 0 K", "program": "dft", "known_error": "In our tests of r²SCAN on nine mostly stiff crystals without moments, the gap's dE/d ln V was on average 1.0 eV from the measured one and its dE/dP 7 meV per GPa, though a soft crystal's error per GPa can be many times that."}, "notes": ["The remaining notes are on the crystal's structure and ground state.", "The gap in r²SCAN is typically 20 to 30% too narrow, by our tests."], "caution": "Some of these results are doubtful; see the notes after them.", "structure": {"cell": {"a": 10.065, "b": 11.957, "c": 4.85}, "sites": [["Li", "8d", 0.1561, -0.0004, 0.1857], ["Be", "8d", 0.093, 0.1328, 0.6829], ["N", "4c", 0.3522, 0.25, 0.2377], ["H", "4c", 0.2506, 0.25, 0.2533], ["H", "4c", 0.3939, 0.25, 0.4303], ["H", "8d", 0.1165, 0.6814, 0.6302], ["F", "4c", 0.1487, 0.25, 0.7839], ["F", "8d", 0.0544, 0.6247, 0.2395], ["F", "8d", 0.1092, 0.1263, 0.3692], ["F", "8d", 0.1754, 0.0382, 0.8194]], "relaxed_in": "r²SCAN", "starting_structure": "a measured one from the Crystallography Open Database"}, "values": {"gap_slope_with_pressure_meV_per_GPa": 199, "gap_slope_with_log_volume_eV": -5.56, "least_direct_gap_slope_with_log_volume_eV": -5.6, "hydrostatic_bulk_modulus_GPa": 27.9}, "ground_state": {"method": "r²SCAN", "program": "dft", "energy_above_hull_meV_per_atom": 0, "band_gap_eV": 8.15, "magnetic_order": "none"}, "notes_on_the_results": {"notes": ["With 2% less and more volume (steps of 0.02 in ln V), and the shape and atoms relaxed, the pressure changes by +0.59 and −0.53 GPa, which is a bulk modulus of 27.9 GPa. Each 1% of volume changes a by 0.26%, b by 0.40% and c by 0.34%.", "The r²SCAN gap changes by +113 meV when squeezed and by −109 meV when stretched, so dE/d ln V is −5.56 eV and dE/dP is 199.2 meV per GPa.", "The least direct gap changes by +114 meV when squeezed and by −109 meV when stretched, so its dE/d ln V is −5.60 eV and its dE/dP is 200.5 meV per GPa.", "A small strain leads to a lower energy, so the structure may be unstable, and these results are for it with its symmetry kept."]}, "run_times": {"this_property": ["r²SCAN relaxation in a fixed cell, 6 runs (64 atoms, 72 k-points): from 20 s (1 step) to 62 s (6 steps) on 16 vCPUs (AMD EPYC), summing to 4.4 min.", "r²SCAN single point with band energies, 3 runs (64 atoms, 16 k-points): from 14 s (bands at 25 k-points) to 19 s (bands at 31 k-points) on 16 vCPUs (AMD EPYC), summing to 48 s.", "Together these used 83 vCPU-minutes."]}}